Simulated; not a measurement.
{"property": "formation energy and charge levels of a defect in a 2D semiconductor or insulator", "host": "monolayer WSe₂ (2H)", "formula": "WSe2", "defect": "an adatom of Fe", "symbol": "Fe_ad", "series": ["Adatoms on monolayer WSe₂, with what is put in changing", "Monolayers with Fe as an adatom, with the host changing"], "method": "Plane-wave PAW DFT in our DFT code, on a free-standing monolayer that repeats only in its plane, with no symmetry and no vibrations. r²SCAN+rVV10 made 138 rough relaxations in a cell of 48 sites at one k-point, from different sites, remade bonds, random moves and net spins, and from the lowest neutral shapes among 120 relaxations in the learned potential PET-MAD and in another. r²SCAN+rVV10 relaxed the lowest few at each charge in the main cell of 108 sites at Γ, and HSE06, which has no dispersion here, relaxed the lowest few of those, and each charge's shape at the next. r²SCAN+rVV10 also tried HSE06's lowest. rev-vdW-DF2 relaxed only r²SCAN+rVV10's lowest, or failing that HSE06's. Each of these three functionals has its own lattice, which is held. Forces were brought under 0.025 eV/Å. The charges from −2 to +2 were tried. The screened hybrid is a single point on HSE06's structure. It is r²SCAN with a share of exact exchange that follows the sheet's calculated screening, from 6% at short range to 100% at long range. Spin–orbit coupling is only in the values that name it, which are single points with any moment along the normal. Each listed charge's lowest state in the main cell was tested by our DFT code's search for lower electronic states. A charged cell is corrected to a lone defect by our own form of the dielectric-slab correction (after Komsa and others, Phys. Rev. X 4, 031044), with r²SCAN+rVV10's static polarisabilities and the far atoms' potentials.", "lab_check_and_known_error": "This kind missed its lab check for levels, sites and ionisation energies, and passed it for the type of doping. The levels were measured by tunnelling in Mo and W dichalcogenides on substrates, while these sheets are free, and are themselves uncertain by 0.1 to 0.35 eV. With spin–orbit shifts added, HSE06's one-electron levels missed 21 measured depths by 0.30 eV on average (14% of the gap, against a mark of 10%), mostly by being shallower, and ordered 87% of clearly different pairs rightly. Its charge transition levels missed 12 by 0.29 eV (15%), the screened hybrid's by 0.27 (14%), and both ordered only 55% rightly. HSE06 had the measured type of doping in 24 of 26 cases, and the site, shape or spin in 10 of 14, some of them measured on thicker crystals, and two hosts' ionisation energies missed by 3% on average. Before doubtful measurements were set aside those were 25 of 29, 10 of 15 and, for three hosts, 6%. No formation energy was checked against a measurement. In r²SCAN+rVV10, and mostly in Mo and W dichalcogenides, a cell about twice as large moved formation energies and levels by 0.02 eV on average (under 1% of the mean energy or gap), though a shallow carrier's can move by 0.2. In that functional VASP repeated 49 formation energies to 0.02 eV on average (0.7% of their mean size), and 99 levels to under 0.01 eV (0.3% of the gap). In 59 cases from across this kind, a search with three times the starts found an HSE06 state that was over 0.1 eV lower (4% of a typical gap) at 10 of 195 charges, by up to 0.85 eV, though at none in a Mo or W dichalcogenide.", "definitions": "A defect counts as named while its guests stay near their sites and no other atom leaves its own by most of a bond. Other defects of the same atoms, such as swaps, weren't searched in full. Charge transition levels are thermodynamic, between the lowest shapes and spins found at each charge, and include the weakly screened energy of charging a sheet in vacuum. Of the band gaps, only the screened hybrid's and G₀W₀'s have that energy too, so a level just beyond another method's edge (a negative depth) can be inside a free sheet's gap. The screened hybrid's depths can be a few tenths of an eV too large, as its gap is mostly wider than G₀W₀'s and lacks spin–orbit coupling. A substrate or a dielectric would narrow the gap, and make donors and acceptors shallower. A carrier spreads over the cell if its mean weight on the outer half of the atoms is over 60% of that on all. A charge that is only such a carrier isn't counted, and a method that doesn't hold a charge has no value for its levels. A defect that is positive at mid-gap acts as a donor, and one that is negative as an acceptor, while a neutral one may still be a deep trap. There two charges are given where a level lies within 0.1 eV, and a neutral defect's spread carrier counts as given up. The screening length is 2π times the in-plane polarisability. One-electron levels are Kohn–Sham eigenvalues above that method's valence band, aligned by the far atoms with no charge correction. They're among the ten bands on either side of the last filled one, less those that spread over the cell. Without spin or spin–orbit coupling each holds two electrons. HSE06's solid reservoirs have r²SCAN+rVV10's cells, which are scaled to its own minimum unless they hold layers, chains or molecules. In a limit that is rich in one of the host's elements, the monolayer sets the other's, and no further compound is considered. A method in which the monolayer is unstable against its elements has no such limits. Heights count from the bent sheet, and nearest atoms are in Å from the defect's middle, with z along the normal. Moments are Hirshfeld's. A small v is a vacancy.", "notes": ["The functionals differ over magnetic metals, and HSE06 suits them least, so formation energies from metallic Fe are less sure, though the levels don't rest on that. In HSE06, r²SCAN+rVV10 and rev-vdW-DF2 that metal has 2.9, 2.6 and 2.1 μB, and a cohesion of 3.3, 4.9 and 5.0 eV an atom.", "Fe_ad(0) is counted, in r²SCAN+rVV10 and the runs that start from it, with a net spin of 2 μB and another shape. There: One Fe lies 0.99 Å beyond the sheet's outer plane of atoms, in line with a site of W along the normal, with 3 Se at 2.26 Å and 1 W at 2.60 Å.", "Fe_ad(-1) is counted, in r²SCAN+rVV10 and the runs that start from it, with another shape. There: One Fe lies 1.09 Å beyond the sheet's outer plane of atoms, in line with a site of W along the normal, with 3 Se at 2.27 Å and 1 W at 2.67 Å.", "At the charge +2, HSE06 didn't hold a further hole at the defect.", "At the charge -2, HSE06 didn't hold a further electron at the defect.", "In the screened hybrid the charge -1 is stable over less than 0.15 eV, which is within the method's error."], "host_values": {"lattice_constants_Å": {"HSE06": [3.287], "r²SCAN+rVV10": [3.299], "rev-vdW-DF2": [3.304]}, "bonds_in_HSE06_Å": {"W–Se": [2.52]}, "band_gap_eV": {"HSE06": 2.08, "screened hybrid": 2.58, "r²SCAN+rVV10": 1.7, "rev-vdW-DF2": 1.6, "r²SCAN+rVV10 with spin–orbit coupling": 1.41, "G₀W₀ from r²SCAN, on HSE06's structure": 2.35}, "valence_band_from_the_vacuum_eV": {"HSE06": -5.47, "screened hybrid": -5.77, "r²SCAN+rVV10": -5.34, "rev-vdW-DF2": -5.31, "r²SCAN+rVV10 with spin–orbit coupling": -5.09}, "static_screening_length_in_r²SCAN+rVV10_Å": 44.1, "formation_energy_eV_per_formula_unit": {"HSE06": -1.94, "r²SCAN+rVV10": -1.62, "rev-vdW-DF2": -1.48}}, "formation_energy_when_neutral_eV": {"caution": "Some of these results are doubtful; see the notes after them.", "from bcc Fe": {"HSE06": 3.0, "r²SCAN+rVV10": 3.59, "rev-vdW-DF2": 3.48}, "notes_on_the_results": {"caution": ["At the charge 0, r²SCAN+rVV10 has another shape or spin than HSE06, and rev-vdW-DF2 starts from that."]}}, "energy_released_as_the_free_neutral_atom_joins_the_sheet_eV": {"HSE06": 0.34, "r²SCAN+rVV10": 1.29, "rev-vdW-DF2": 1.55}, "charge_with_the_Fermi_level_at_mid_gap": {"HSE06": "+1", "screened hybrid": "+1 or 0", "r²SCAN+rVV10": "+1 or 0", "rev-vdW-DF2": "0"}, "charges_stable_within_the_gap": {"HSE06": [1, 0], "screened hybrid": [1, 0, -1]}, "charge_transition_levels": [{"transition": "(+1/0)", "caution": "Some of these results are doubtful; see the notes after them.", "from_the_vacuum_eV": {"HSE06": -4.31, "screened hybrid": -4.46, "r²SCAN+rVV10": -4.58, "rev-vdW-DF2": -4.95, "r²SCAN+rVV10 with spin–orbit coupling": -4.57}, "above_the_valence_band_eV": {"HSE06": 1.17, "screened hybrid": 1.3, "r²SCAN+rVV10": 0.77, "rev-vdW-DF2": 0.36, "r²SCAN+rVV10 with spin–orbit coupling": 0.52}, "below_the_conduction_band_eV": {"HSE06": 0.91, "screened hybrid": 1.27, "r²SCAN+rVV10": 0.94, "rev-vdW-DF2": 1.24, "r²SCAN+rVV10 with spin–orbit coupling": 0.89}, "notes_on_the_results": {"caution": ["At the charge 0, r²SCAN+rVV10 has another shape or spin than HSE06, and rev-vdW-DF2 starts from that."]}}, {"transition": "(0/-1)", "from_the_vacuum_eV": {"HSE06": -3.13, "screened hybrid": -3.21, "r²SCAN+rVV10": -3.36, "rev-vdW-DF2": -3.51, "r²SCAN+rVV10 with spin–orbit coupling": -3.38}, "above_the_valence_band_eV": {"HSE06": 2.34, "screened hybrid": 2.55, "r²SCAN+rVV10": 1.98, "rev-vdW-DF2": 1.8, "r²SCAN+rVV10 with spin–orbit coupling": 1.71}, "below_the_conduction_band_eV": {"HSE06": -0.27, "screened hybrid": 0.02, "r²SCAN+rVV10": -0.28, "rev-vdW-DF2": -0.2, "r²SCAN+rVV10 with spin–orbit coupling": -0.29}, "notes_on_the_results": {"caution": ["At the charge 0, r²SCAN+rVV10 has another shape or spin than HSE06, and rev-vdW-DF2 starts from that. At the charge -1, r²SCAN+rVV10 has another shape or spin than HSE06, and rev-vdW-DF2 starts from that."]}}], "agreement_of_the_methods": "HSE06, r²SCAN+rVV10 and rev-vdW-DF2 agree on the sign of the formation energy from the elements, and span 0.59 eV, or 16% of the largest. HSE06, screened hybrid, r²SCAN+rVV10 and rev-vdW-DF2 disagree on its charge at mid-gap, though a level lies close to there. From the vacuum, the 4 functionals' (+1/0) levels span 0.64 eV, or 31% of HSE06's gap. From the vacuum, the 4 functionals' (0/-1) levels span 0.38 eV, or 18% of HSE06's gap.", "states": [{"charge": 1, "method": "HSE06", "net_spin_μB": 3, "structure": "One Fe lies 1.45 Å beyond the sheet's outer plane of atoms, in line with a site of W along the normal, with 3 Se at 2.43 Å and 1 W at 3.11 Å.", "largest_moments_μB": ["Fe 2.86"], "Bader_charges_e": ["Fe +0.68"], "one_electron_levels_in_the_gap_eV": {"HSE06": ["1.67: up, empty, 37% on Fe, 33% on W, 29% on Se", "1.87: down, empty, 47% on W, 35% on Se, 18% on Fe"], "r²SCAN+rVV10 with spin–orbit coupling": ["0.05: filled", "0.99: empty", "1.14: empty", "1.30: empty"]}, "charge_correction_eV": 0.85, "nearest_atoms": ["Fe 0.00 0.00 3.13", "Se 0.00 1.95 1.67", "Se 1.69 -0.98 1.67", "Se -1.69 -0.98 1.67", "W 0.00 0.00 0.02"], "next_states_found": [{"higher_by_eV": {"HSE06": 0.3}, "net_spin_μB": 5, "structure": "One Fe lies 1.73 Å beyond the sheet's outer plane of atoms, in line with a site of W along the normal, with 3 Se at 2.61 Å and 1 W at 3.36 Å."}, {"higher_by_eV": {"HSE06": 0.57}, "net_spin_μB": 5, "structure": "One Fe lies 1.92 Å beyond the sheet's outer plane of atoms, in a hollow, with 3 Se at 2.66 and 2.73 (×2) Å."}]}, {"charge": 0, "method": "HSE06", "net_spin_μB": 4, "structure": "One Fe lies 1.63 Å beyond the sheet's outer plane of atoms, in line with a site of W along the normal, with 3 Se at 2.51 Å and 1 W at 3.28 Å.", "largest_moments_μB": ["Fe 3.39", "W 0.12"], "Bader_charges_e": ["Fe +0.38"], "one_electron_levels_in_the_gap_eV": {"HSE06": ["1.42: up, filled, 42% on Fe, 31% on W, 27% on Se", "0.60 (×2): down, filled, 80% on Fe, 10% on Se, 10% on W"], "r²SCAN+rVV10 with spin–orbit coupling": ["0.15: filled", "0.50: filled", "0.60: filled", "1.38: empty"]}, "nearest_atoms": ["Fe 0.00 0.00 3.30", "Se 1.67 -0.96 1.70", "Se 0.00 1.93 1.70", "Se -1.67 -0.97 1.70", "W 0.00 0.00 0.03"], "next_states_found": [{"higher_by_eV": {"HSE06": 0.44}, "net_spin_μB": 2, "structure": "One Fe lies 1.03 Å beyond the sheet's outer plane of atoms, in line with a site of W along the normal, with 3 Se at 2.27 Å and 1 W at 2.62 Å."}]}, {"charge": -1, "method": "HSE06", "net_spin_μB": 3, "structure": "One Fe lies 1.63 Å beyond the sheet's outer plane of atoms, in line with a site of W along the normal, with 3 Se at 2.51 Å and 1 W at 3.27 Å.", "largest_moments_μB": ["Fe 3.42", "W -0.14", "W -0.06", "W -0.05"], "Bader_charges_e": ["Fe +0.27"], "one_electron_levels_in_the_gap_eV": {"HSE06": ["1.47: up, filled, 48% on Fe, 26% on Se, 26% on W", "0.76 (×2): down, filled, 81% on Fe, 10% on Se, 10% on W", "1.87: down, filled, 66% on W, 28% on Se, 6% on Fe"], "r²SCAN+rVV10 with spin–orbit coupling": ["0.48: filled", "0.83: filled", "0.94: filled", "1.27: filled"]}, "charge_correction_eV": 0.76, "nearest_atoms": ["Fe 0.00 0.00 3.31", "Se 0.00 1.93 1.71", "Se -1.67 -0.97 1.71", "Se 1.67 -0.97 1.71", "W 0.00 0.00 0.04"]}], "lowest_neutral_shapes_of_the_search": [{"method": "r²SCAN+rVV10, roughly, in the small cell", "above_the_lowest_eV": 0.0, "net_spin_μB": 2, "structure": "One Fe lies 0.99 Å beyond the sheet's outer plane of atoms, in line with a site of W along the normal, with 3 Se at 2.25 Å and 1 W at 2.60 Å."}, {"method": "r²SCAN+rVV10, roughly, in the small cell", "above_the_lowest_eV": 0.05, "net_spin_μB": 4, "structure": "One Fe lies 1.52 Å beyond the sheet's outer plane of atoms, in line with a site of W along the normal, with 3 Se at 2.45 Å and 1 W at 3.17 Å."}, {"method": "r²SCAN+rVV10, roughly, in the small cell", "above_the_lowest_eV": 0.13, "net_spin_μB": 4, "structure": "One Fe lies 1.34 Å beyond the sheet's outer plane of atoms, in line with a site of W along the normal, with 3 Se at 2.38 and 2.41 (×2) Å and 1 W at 2.92 Å."}, {"method": "r²SCAN+rVV10, roughly, in the small cell", "above_the_lowest_eV": 0.43, "net_spin_μB": 4, "structure": "One Fe lies 1.76 Å beyond the sheet's outer plane of atoms, in a hollow, with 3 Se at 2.57 (×2) and 2.59 Å."}], "run_times": ["r²SCAN+rVV10 single point in our DFT code (48 atoms): 18 s on 4 vCPUs (AMD EPYC).", "r²SCAN+rVV10 rough relaxations of the search, up to eight in turn, in our DFT code, 24 runs (49 atoms): 58 to 6,689 s each on 4 vCPUs (AMD EPYC, Intel Xeon).", "relaxations with a learned potential, and not DFT (49 atoms): 9 s on one shared H100.", "relaxations with the learned potential PET-MAD, and not DFT (49 atoms): 134 s on 16 vCPUs (AMD EPYC).", "r²SCAN+rVV10 single point in our DFT code, 5 runs (108 to 109 atoms): 47 to 849 s each on 16 vCPUs (AMD EPYC, AMD EPYC 9755, Intel Xeon).", "r²SCAN+rVV10 relaxation in our DFT code, 19 runs (109 atoms): 138 to 993 s each on 16 vCPUs (AMD EPYC, AMD EPYC 9R45, Intel Xeon).", "HSE06 single point in our DFT code (108 atoms): 14 s on one H200.", "HSE06 relaxation in our DFT code, 10 runs (109 atoms): 19 to 69 s each on one H200.", "HSE06 relaxation in our DFT code, 6 runs (109 atoms): 613 to 2,295 s each on 16 vCPUs (AMD EPYC, AMD EPYC 9755, Intel Xeon).", "HSE06 search for a lower electronic state in our DFT code, 3 runs (109 atoms): 2,759 to 4,511 s each on 16 vCPUs (AMD EPYC, AMD EPYC 9755, Intel Xeon).", "r²SCAN+rVV10 search for a lower electronic state in our DFT code, 6 runs (109 atoms): 844 to 1,187 s each on 16 vCPUs (AMD EPYC 9755, Intel Xeon).", "screened hybrid single point in our DFT code (108 atoms): 36 s on one H200.", "screened hybrid single point with a search for a lower electronic state in our DFT code, in which at least one calculation stopped for want of memory, 3 runs (109 atoms): 869 to 1,976 s each on 16 vCPUs (AMD EPYC, Intel Xeon 6975P-C).", "screened hybrid single point with a search for a lower electronic state in our DFT code, 3 runs (109 atoms): 154 to 217 s each on one H100.", "rev-vdW-DF2 single point in our DFT code (108 atoms): 27 s on 16 vCPUs (AMD EPYC).", "rev-vdW-DF2 relaxation with a search for a lower electronic state in our DFT code, 3 runs (109 atoms): 350 to 676 s each on 16 vCPUs (AMD EPYC 9755, Intel Xeon).", "r²SCAN+rVV10 spin–orbit single point in our DFT code (108 atoms): 15 s on one H200.", "r²SCAN+rVV10 spin–orbit single point with a search for a lower electronic state in our DFT code, 3 runs (109 atoms): 49 to 73 s each on one H100."]}